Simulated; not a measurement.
{"material": "amorphous SiO₂/largely crystalline HfO₂ with an oxide layer of 50% Ba and 50% Y, at 3.6×10¹⁴ cations/cm²", "family": "thinner and thicker dipole layers between amorphous silica and largely crystalline hafnia", "design": {"dopant": "Y", "codopant": "Ba", "share": 50, "cations": 4}, "added_cations_1e14_per_cm2": {"Ba": 1.81, "Y": 1.81}, "method": "Learned potentials made this structure. NEP89 quenched the two films, and PET-MAD relaxed them, and then, with every mass set to 25 u, melted the middle of the stack at 5000 K, held it at 3200 K for 4.5 ps, cooled it to 1400 K in 9 ps and then to 100 K, and relaxed it. r²SCAN at 500 eV (PAW, Γ point, dipole correction) then relaxed it for up to 12 steps, towards 0.12 eV/Å. Atoms tagged 0 stayed where the potentials put them, and those tagged 2 moved as one body. The undoped stacks' and crystalline oxides' values were calculated beforehand in the DFT code, with the same PAW files. A threshold shift is the vacuum step of a blank, which is the same stack with a layer of HfO₂, less this stack's. The blank's layer has as many cations as this one. What HSE06 adds to the blank is taken from a blank with eight. No cell was tested for whether bonds still join the silica to the hafnia.", "check_against_measurements": "At this dose the method failed its check. With La, Al and Y, mean shifts from the blank were 0.165 V off, where predicting no shift gives 0.166, though the three came out in the measured order. From the stack with no layer, which wasn't the check's zero, they were 0.05 V off. The measured values were interpolated or scaled from other doses, and the other elements and quantities are unchecked at this one. No measured shift was compared for Ba. Measured with Y alone, in other stacks: −0.14 V for 0.1 nm of its oxide, and −0.22 V for 0.7 nm (Zheng et al., IEEE Transactions on Electron Devices, 2022).", "limits": "There is no silicon channel, gate metal or fixed charge, and the layer was put at the interface by hand. The potentials have no explicit long-range electrostatics. PET-MAD's energies favour large dipoles more than r²SCAN's do, so it probably exaggerates differences between layers. The slab's free faces can set its gap. The melt's height is fixed by an assumed volume for each oxide, which the added thickness mostly repeats.", "note": "This is one small glass. Its step scatters from glass to glass by 0.6 to 1.2 V, depending on the layer, so only the mean of many is a prediction. A state's shares are as the DFT code divides it among the atoms, and another division would give other shares.", "zero_of_the_shifts": "The blank only adds HfO₂ to HfO₂, which should shift nothing, yet its vacuum step lies 0.21 ± 0.05 V from that of the stack with no layer, for an unknown cause. So the zero of these shifts is unsure by about that much, and those from the blank were mostly more negative than the measured ones.", "threshold_shift_of_all_cells_V": {"mean": -0.535, "standard_error": 0.074, "cells": 128, "mean_from_the_stack_with_no_layer": -0.322}, "r2SCAN": {"vacuum_step_hafnia_less_silica_eV": -0.795, "slab_gap_eV": 4.437, "highest_filled_state_shares": {"Si": 0.05, "O": 0.94, "Hf": 0.0, "Ba": 0.02, "Y": 0.0}, "lowest_empty_state_shares": {"Si": 0.07, "O": 0.53, "Hf": 0.22, "Ba": 0.03, "Y": 0.15}, "threshold_shift_V": -0.539, "largest_force_left_eV_per_angstrom": 0.091, "dopants": {"Ba": {"effective_coordination_number": 5.64, "oxygen_bond_angstrom": 2.781, "share_of_its_oxygens_on_Si": 1.0, "share_of_its_oxygens_on_Hf": 0.07}, "Y": {"effective_coordination_number": 4.28, "oxygen_bond_angstrom": 2.177, "share_of_its_oxygens_on_Si": 1.0, "share_of_its_oxygens_on_Hf": 0.22}}, "Si_O_Si_bridges": 41, "oxygens_on_one_Si": 14, "O_O_bonds": 0}, "structure_from_the_learned_potentials": {"cell_angstrom": [10.5, 10.5, 28.0], "elements": "Si O O Si Si O O O O Si O O O Si O Si O Si O O O O Si O Si Si Si Si O O Si O O O Si Si Si Si O O O O Si O O O Si O O O O O O O O Si O O O O O O O O O Si O Si O Si O Si O O O Hf O O Hf O Hf Hf Hf O O Hf Hf O Hf O O O Hf O Hf O O O O O Hf Hf O O Hf O Hf O O O O O O Hf Hf O O Hf O O O O O Hf O Hf O O O Hf O Hf O O O Hf Hf O O Hf O O O O Ba O O O O Y Y Ba O", "tags": "011110101110101011011100011100110011010010000101001111111101111000100001212211212121211222211211112122212211112111122122121122222212211212112121111111111", "positions_angstrom": [[6.169, 8.598, 8.434], [5.624, 9.442, 14.463], [9.899, 3.239, 9.582], [8.505, 10.17, 11.135], [7.539, 3.161, 15.633], [3.147, 6.063, 6.675], [3.697, 5.16, 10.141], [7.966, 6.501, 5.932], [5.339, 7.991, 9.727], [9.02, 0.773, 14.212], [3.709, 7.625, 14.49], [3.481, 0.656, 8.095], [7.78, 1.933, 14.574], [1.668, 5.991, 7.365], [6.895, 10.066, 11.069], [1.436, 3.488, 6.066], [3.98, 5.037, 14.14], [4.335, 6.252, 15.167], [7.749, 8.847, 8.626], [1.99, 3.486, 13.308], [5.063, 1.089, 10.1], [2.987, 7.379, 11.037], [9.06, 3.06, 6.412], [9.16, 4.525, 7.056], [2.323, 1.757, 8.282], [0.127, 3.787, 10.946], [4.177, 3.602, 10.184], [2.373, 6.016, 10.246], [2.502, 4.258, 5.053], [5.231, 5.897, 5.275], [9.234, 8.277, 8.957], [9.674, 4.061, 12.204], [0.892, 1.212, 8.804], [1.892, 6.64, 8.845], [4.535, 8.023, 11.122], [2.342, 2.312, 12.215], [6.396, 6.218, 6.419], [5.288, 7.981, 13.977], [6.425, 4.864, 7.356], [9.197, 1.808, 7.445], [9.002, 10.134, 15.33], [5.918, 7.503, 7.275], [6.14, 3.351, 6.779], [2.119, 2.193, 6.73], [5.834, 2.175, 7.849], [3.102, 2.893, 9.141], [3.899, 4.96, 5.702], [5.398, 7.494, 12.392], [10.445, 3.09, 5.471], [4.702, 3.563, 6.03], [1.875, 4.366, 15.535], [3.694, 2.971, 11.625], [1.12, 5.137, 10.809], [1.087, 2.456, 11.215], [5.737, 3.674, 10.262], [5.48, 0.278, 11.423], [5.499, 1.168, 12.727], [9.117, 0.751, 10.029], [7.493, 2.953, 5.897], [3.852, 2.499, 14.81], [9.177, 8.716, 10.702], [0.064, 9.01, 8.58], [2.517, 0.828, 12.752], [9.209, 6.753, 8.263], [0.376, 6.528, 6.444], [5.028, 0.92, 8.513], [8.867, 0.151, 12.654], [9.854, 1.72, 8.927], [5.696, 10.062, 8.013], [9.309, 6.097, 6.814], [1.32, 4.409, 7.426], [3.02, 3.797, 14.556], [7.352, 9.984, 21.129], [7.289, 8.472, 17.304], [2.099, 2.249, 22.895], [5.603, 3.62, 21.42], [10.337, 1.68, 14.212], [0.423, 8.548, 17.273], [3.854, 6.204, 22.522], [3.839, 0.513, 17.02], [2.102, 3.619, 21.422], [5.614, 9.767, 17.611], [9.102, 8.87, 21.422], [5.697, 3.288, 19.189], [5.605, 5.058, 22.946], [7.347, 1.761, 18.877], [0.318, 7.231, 18.785], [7.351, 7.458, 20.938], [0.354, 6.205, 22.522], [0.35, 7.457, 20.938], [9.102, 7.5, 22.896], [5.6, 8.582, 19.286], [2.085, 9.829, 17.678], [5.604, 10.309, 22.945], [1.954, 4.498, 17.592], [2.214, 6.075, 18.852], [9.121, 6.066, 19.156], [7.549, 3.002, 17.278], [2.1, 7.499, 22.898], [9.074, 3.295, 19.309], [2.102, 8.869, 21.424], [7.354, 6.205, 22.522], [3.847, 7.457, 20.939], [5.509, 0.736, 19.058], [0.353, 0.956, 22.52], [0.352, 9.983, 21.132], [0.339, 1.866, 18.822], [5.482, 6.037, 18.929], [2.17, 0.782, 19.081], [8.794, 4.204, 15.527], [0.349, 2.207, 20.936], [3.798, 3.448, 17.444], [0.277, 5.767, 17.3], [9.154, 4.608, 17.718], [7.366, 7.157, 18.805], [9.102, 10.308, 22.946], [3.846, 2.207, 20.936], [5.639, 4.509, 17.518], [0.354, 4.734, 21.133], [2.103, 10.308, 22.946], [2.047, 3.299, 19.285], [5.6, 2.25, 22.891], [2.087, 8.594, 19.302], [3.867, 7.227, 18.826], [2.105, 5.057, 22.947], [3.853, 0.956, 22.52], [9.1, 2.25, 22.892], [3.853, 4.733, 21.132], [5.6, 7.5, 22.894], [9.103, 3.621, 21.42], [6.116, 3.88, 15.501], [7.353, 0.956, 22.519], [3.852, 9.983, 21.132], [9.103, 0.74, 18.956], [0.3, 3.253, 17.376], [5.602, 8.871, 21.421], [3.844, 1.938, 18.779], [7.348, 2.209, 20.935], [7.383, 5.604, 17.42], [9.105, 9.838, 17.347], [9.104, 5.059, 22.946], [9.112, 8.569, 19.189], [7.354, 4.736, 21.13], [4.088, 5.87, 16.715], [6.274, 3.797, 12.642], [5.894, 6.701, 14.821], [3.825, 8.556, 17.335], [7.245, 0.448, 17.281], [0.441, 0.507, 17.268], [10.462, 3.73, 14.245], [4.092, 0.517, 14.284], [1.367, 9.648, 10.548], [4.294, 9.599, 11.508]]}, "structure_after_r2SCAN": {"cell_angstrom": [10.5, 10.5, 28.0], "elements": "Si O O Si Si O O O O Si O O O Si O Si O Si O O O O Si O Si Si Si Si O O Si O O O Si Si Si Si O O O O Si O O O Si O O O O O O O O Si O O O O O O O O O Si O Si O Si O Si O O O Hf O O Hf O Hf Hf Hf O O Hf Hf O Hf O O O Hf O Hf O O O O O Hf Hf O O Hf O Hf O O O O O O Hf Hf O O Hf O O O O O Hf O Hf O O O Hf O Hf O O O Hf Hf O O Hf O O O O Ba O O O O Y Y Ba O", "tags": "011110101110101011011100011100110011010010000101001111111101111000100001212211212121211222211211112122212211112111122122121122222212211212112121111111111", "positions_angstrom": [[6.169, 8.598, 8.434], [5.597, 9.096, 14.534], [9.872, 3.22, 9.619], [8.564, 10.068, 11.079], [7.526, 2.67, 15.568], [3.147, 6.063, 6.675], [3.712, 5.139, 10.119], [7.966, 6.501, 5.932], [5.334, 7.97, 9.711], [9.116, 0.424, 14.186], [3.791, 7.18, 14.477], [3.481, 0.656, 8.095], [7.803, 1.452, 14.532], [1.668, 5.991, 7.365], [6.952, 10.003, 11.04], [1.436, 3.488, 6.066], [4.128, 4.62, 14.08], [4.501, 5.827, 15.109], [7.749, 8.847, 8.626], [2.021, 3.255, 13.296], [5.068, 1.011, 10.11], [2.993, 7.337, 11.036], [9.06, 3.06, 6.412], [9.16, 4.525, 7.056], [2.323, 1.757, 8.282], [0.169, 3.718, 10.974], [4.2, 3.584, 10.179], [2.376, 5.976, 10.24], [2.502, 4.258, 5.053], [5.231, 5.897, 5.275], [9.247, 8.282, 8.902], [9.766, 3.912, 12.282], [0.892, 1.212, 8.804], [1.892, 6.64, 8.845], [4.558, 7.931, 11.119], [2.396, 2.181, 12.128], [6.396, 6.218, 6.419], [5.321, 7.649, 13.957], [6.425, 4.864, 7.356], [9.197, 1.808, 7.445], [9.116, 9.702, 15.217], [5.918, 7.503, 7.275], [6.14, 3.351, 6.779], [2.119, 2.193, 6.73], [5.834, 2.175, 7.849], [3.128, 2.892, 9.117], [3.899, 4.96, 5.702], [5.419, 7.302, 12.339], [10.445, 3.09, 5.471], [4.702, 3.563, 6.03], [1.982, 4.092, 15.531], [3.739, 2.909, 11.597], [1.129, 5.089, 10.801], [1.15, 2.396, 11.134], [5.763, 3.639, 10.219], [5.536, 0.19, 11.413], [5.55, 1.051, 12.735], [9.139, 0.706, 10.01], [7.493, 2.953, 5.897], [3.739, 2.101, 14.869], [9.23, 8.626, 10.612], [0.047, 9.035, 8.466], [2.567, 0.669, 12.572], [9.209, 6.753, 8.263], [0.376, 6.528, 6.444], [5.028, 0.92, 8.513], [9.0, -0.086, 12.595], [9.854, 1.72, 8.927], [5.696, 10.062, 8.013], [9.309, 6.097, 6.814], [1.32, 4.409, 7.426], [3.079, 3.473, 14.532], [7.369, 9.317, 21.04], [7.33, 7.909, 17.194], [2.115, 1.582, 22.806], [5.62, 2.953, 21.331], [10.39, 1.395, 14.229], [0.431, 7.965, 17.174], [3.871, 5.537, 22.434], [3.845, -0.006, 16.925], [2.119, 2.952, 21.333], [5.638, 9.194, 17.471], [9.118, 8.203, 21.333], [5.72, 2.649, 19.116], [5.622, 4.391, 22.857], [7.356, 1.152, 18.777], [0.329, 6.647, 18.693], [7.368, 6.791, 20.849], [0.371, 5.538, 22.434], [0.366, 6.79, 20.849], [9.119, 6.833, 22.806], [5.637, 7.969, 19.163], [2.11, 9.238, 17.585], [5.621, 9.642, 22.856], [1.937, 3.907, 17.566], [2.251, 5.484, 18.751], [9.132, 5.461, 19.111], [7.522, 2.46, 17.203], [2.116, 6.832, 22.808], [9.088, 2.656, 19.216], [2.118, 8.202, 21.335], [7.371, 5.538, 22.433], [3.864, 6.79, 20.85], [5.522, 0.118, 18.942], [0.369, 0.289, 22.431], [0.369, 9.316, 21.043], [0.355, 1.256, 18.718], [5.503, 5.414, 18.925], [2.196, 0.164, 18.998], [8.758, 3.734, 15.485], [0.365, 1.54, 20.847], [3.807, 2.947, 17.426], [0.256, 5.181, 17.236], [9.143, 4.03, 17.681], [7.389, 6.591, 18.721], [9.119, 9.641, 22.857], [3.862, 1.54, 20.847], [5.666, 3.942, 17.495], [0.371, 4.067, 21.044], [2.12, 9.64, 22.857], [2.037, 2.656, 19.204], [5.616, 1.583, 22.802], [2.099, 7.975, 19.198], [3.913, 6.639, 18.73], [2.122, 4.39, 22.858], [3.87, 0.289, 22.432], [9.116, 1.583, 22.802], [3.869, 4.066, 21.043], [5.617, 6.833, 22.805], [9.119, 2.954, 21.331], [6.113, 3.395, 15.419], [7.37, 0.29, 22.43], [3.868, 9.316, 21.043], [9.12, 0.122, 18.835], [0.304, 2.673, 17.26], [5.618, 8.204, 21.332], [3.862, 1.335, 18.674], [7.365, 1.542, 20.846], [7.392, 5.058, 17.363], [9.127, 9.27, 17.224], [9.12, 4.392, 22.857], [9.128, 7.957, 19.094], [7.37, 4.069, 21.041], [4.305, 5.415, 16.646], [6.471, 3.667, 12.572], [6.023, 6.341, 14.679], [3.852, 8.005, 17.255], [7.266, -0.11, 17.156], [0.482, -0.067, 17.167], [10.534, 3.459, 14.336], [4.108, 0.218, 14.177], [1.397, 9.583, 10.457], [4.382, 9.491, 11.582]]}, "run_times": ["melt and quench of 2 cells with the learned potential PET-MAD, 64 runs (153 atoms): 1,870 to 5,090 s each on 4 vCPUs (AMD EPYC, Intel Xeon).", "r²SCAN relaxation, 128 runs (153 atoms): 103 to 1,250 s each on 16 vCPUs (AMD EPYC, Intel Xeon).", "HSE06 single point, 4 runs (153 atoms): 381 to 768 s each on 16 vCPUs (AMD EPYC, Intel Xeon)."]}